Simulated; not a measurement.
{"molecule": "OsOCl4", "what": "The cross section and rate for the ionisation of tetrachlorooxoosmium by electrons, with its polarisability, in the gas", "formula": "Cl4OOs", "about": "Each species is calculated as one molecule in vacuum, in its lowest form found. Molecules are chosen to fill series, and some have never been made.", "series": ["The ions of MOCl4, in the gas", "The ions of OsOClₙ, in the gas"], "method": {"structure": "The lowest form found of the neutral, a singlet, from starts that the learned potential OrbMol-v2 proposed. It was relaxed in ωB97X-D3(BJ), in PySCF.", "cross_section": "The binary-encounter-Bethe (BEB) model of Kim and Rudd (Phys. Rev. A 50, 3954), a formula with no fitted constant, on the binding and kinetic energies of Hartree–Fock orbitals from PySCF 2.15.1. Those are in def2-TZVP. The level with the largest share (92%) of the orbital that ωB97X-D3(BJ)'s ion lacks is moved to ωB97M-V's vertical ionisation energy, as is any that lies above that, and the others keep Hartree–Fock's energies, which are often too deep. The rates depend strongly on those levels, so they're rougher than the peak. It's the total over all the ions that a collision gives, but leaves out excitation followed by autoionisation. Orbitals of like energies are listed together. Atoms beyond Ne have that basis uncontracted, and SBKJC core potentials, after Huo and Kim (Chem. Phys. Lett. 319, 576). Ionisation from those cores is left out.", "on_G₀W₀'s_levels": "The same sum, on ωB97X-D3(BJ)'s orbitals in that basis, with their binding energies from PySCF's G₀W₀ (density-fitted, by analytic continuation), and with no level moved. Each estimates a band of the photoelectron spectrum, without spin–orbit coupling, though beyond about 20 eV a real band often breaks up into satellites. Levels that DFT puts deeper than 40 eV only keep DFT's energies, and are marked so. A level's make-up is Löwdin's, in the free atoms' orbitals.", "dipole_and_polarisability": "ωB97M-V without its VV10 term, in PySCF, with all electrons in x2c-TZVPPall and diffuse functions. The polarisability is the electronic part alone, from the dipole in small static fields."}, "checks_against_measurements": ["On 1 measured peak cross section of a transition metal's compound, BEB on Hartree–Fock's levels is off by 0.30 Å² (2.0%), but that is too few to judge. BEB on G₀W₀'s levels is off by 9.7%.", "The rates, and the cross sections away from the peak, aren't checked.", "On 23 measured first photoelectron bands of transition metals' compounds (mostly closed shells), G₀W₀ is off by a mean of 0.25 eV (2.6%) and at most 0.7 eV, which passes the limit of 5% that was set beforehand. Their deeper levels aren't checked.", "On 16 measured polarisabilities (of hydrides, halides, three metallocenes and OsO4), ωB97M-V is off by a mean of 0.31 Å³ (3.6%), which passes the limit of 6% that was set beforehand, as do its trends. It had no case like this one, so this counts as unchecked."], "vertical_ionisation_energy_eV": {"ωB97M-V": 10.56, "PBE0-D3(BJ)": 10.15, "r²SCAN-D4": 9.76, "B2GP-PLYP-D3(BJ)": 10.07, "CCSD(T)": 10.3}, "Hartree–Fock_orbitals_[binding_eV,kinetic_eV,electrons]": [[12.0, 27.4, 2], [12.6, 41.8, 2, "moved to the ionisation energy"], [12.7, 25.2, 2], [12.9, 28.0, 4], [13.4, 25.4, 4], [14.5, 23.7, 2], [15.1, 29.7, 4], [16.8, 25.2, 2], [16.9, 33.5, 2], [18.1, 39.4, 2], [19.1, 51.1, 4], [20.0, 66.0, 2], [30.0, 16.2, 6], [31.0, 14.5, 2], [38.1, 83.4, 2], [68.8, 56.7, 6], [114.1, 43.0, 2], [564.4, 794.7, 2]], "BEB_cross_section_Å²": {"12 eV": 0.144, "15 eV": 1.5, "20 eV": 5.19, "30 eV": 10.8, "50 eV": 15.6, "70 eV": 16.7, "100 eV": 16.5, "200 eV": 13.2, "500 eV": 7.83, "1000 eV": 4.76}, "its_peak": {"eV": 78, "Å²": 16.8}, "BEB_rate_coefficient_for_Maxwellian_electrons_m³_per_s": {"kT = 2 eV": {"value": 2.1e-16, "with_the_methods'_highest_and_lowest_ionisation_energies": [2.1e-16, 2.6e-16]}, "kT = 3 eV": {"value": 2.3e-15, "with_the_methods'_highest_and_lowest_ionisation_energies": [2.3e-15, 2.5e-15]}, "kT = 5 eV": {"value": 1.8e-14, "with_the_methods'_highest_and_lowest_ionisation_energies": [1.8e-14, 1.9e-14]}, "kT = 10 eV": {"value": 1.1e-13, "with_the_methods'_highest_and_lowest_ionisation_energies": [1.1e-13, 1.1e-13]}}, "on_G₀W₀'s_levels": {"G₀W₀_levels_[binding_eV,kinetic_eV,electrons,make-up]": [[10.4, 45.2, 2, "56% Cl 3p, 44% Os 5d"], [11.0, 27.7, 2, "100% Cl 3p"], [11.8, 27.1, 6, "96% Cl 3p"], [12.4, 26.5, 4, "95% Cl 3p"], [13.3, 25.2, 2, "88% Cl 3p"], [13.8, 31.6, 4, "77% Cl 3p"], [15.1, 33.5, 2, "55% Os 5d, 44% Cl 3p"], [15.3, 34.8, 2, "51% Cl 3p, 41% Os 5d"], [15.4, 26.0, 2, "71% Cl 3p"], [16.8, 51.6, 4, "49% O 2p, 41% Os 5d"], [17.2, 65.6, 2, "55% O 2p, 29% Os 5d"], [25.3, 16.4, 6, "93% Cl 3s"], [26.1, 14.6, 2, "81% Cl 3s"], [31.6, 84.6, 2, "80% O 2s"], [60.8, 57.0, 4, "99% Os 5p", "DFT's"], [62.3, 56.4, 2, "96% Os 5p", "DFT's"], [102.0, 43.6, 2, "97% Os 5s", "DFT's"], [527.4, 793.9, 2, "100% O 1s", "DFT's"]], "BEB_cross_section_Å²": {"12 eV": 0.33, "15 eV": 2.59, "20 eV": 7.3, "30 eV": 13.7, "50 eV": 18.8, "70 eV": 19.8, "100 eV": 19.3, "200 eV": 15.2, "500 eV": 8.9, "1000 eV": 5.38}, "its_peak": {"eV": 73, "Å²": 19.9}, "BEB_rate_coefficient_for_Maxwellian_electrons_m³_per_s": {"kT = 2 eV": 3.6e-16, "kT = 3 eV": 3.5e-15, "kT = 5 eV": 2.5e-14, "kT = 10 eV": 1.4e-13}, "agreement": "Its first level, at 10.36 eV, is 1% below ωB97M-V's vertical ionisation energy without its spin–orbit shift. Its peak is 18% above that on Hartree–Fock's levels, and its rate at kT = 3 eV is 54% above theirs."}, "in_ωB97M-V": {"dipole_moment_D": 0.8, "mean_polarisability_Å³": 15.2}, "atoms_in_ωB97X-D3(BJ)_Å": "Os 0.000 0.000 0.000; O -0.852 -0.419 -1.322; Cl -0.510 -1.435 1.658; Cl 1.964 -1.098 -0.038; Cl 1.255 1.800 -0.504; Cl -1.215 1.466 1.201", "run_times": ["ωB97X-D3(BJ) relaxations of a neutral species, with its vibrations, and its single points in four functionals and with spin–orbit coupling, and its ions at that structure, its Hartree–Fock orbitals and its dipole in small fields, in PySCF (6 atoms): 1,941 s on 8 vCPUs (AMD EPYC).", "a repeat of a neutral's Hartree–Fock orbitals, in PySCF (6 atoms): 18 s on 16 vCPUs (AMD EPYC).", "ωB97X-D3(BJ) single points of a neutral and its cation, with the neutral's Hartree–Fock orbitals and G0W0 levels, in PySCF (6 atoms): 179 s on 8 vCPUs (AMD EPYC)."]}